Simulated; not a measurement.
{"formula": "CaAl2Se4", "space_group": "Cccm", "property": "spin–orbit splittings at the band edges", "method": {"name": "r²SCAN with spin–orbit coupling", "program": "dft", "known_error": "In our tests on 11 semiconductors with no atom heavier than tellurium, r²SCAN's split-off energies were typically 5% under the measured ones (in Carrier and Wei, arXiv:cond-mat/0403409), while its gaps are usually too narrow, and its spin splittings have had only one test against measurement (Sakano et al., arXiv:1205.3005)."}, "notes": ["The bands, and so the gap, were made self-consistent with spin–orbit coupling, with no atom moved.", "The crystal has an inversion, which with time reversal keeps every level twofold, so no band's spins are split.", "Coordinates of k are in the reciprocal axes of the conventional cell.", "The remaining notes are on the crystal's structure and ground state.", "The gap in r²SCAN+rVV10 is typically 20 to 30% too narrow, by our tests."], "caution": "The crystal's structure or ground state is in some doubt; see the notes after the results.", "values": {"r²SCAN_gap_without_the_coupling_eV": 3.5, "r²SCAN_gap_with_the_coupling_eV": 3.46, "valence_top_at": "zone-boundary point k = (0, 0, 0.5)", "conduction_bottom_at": "near k = (0.54, 0, 0)", "valence_spin_splitting_meV": 0, "valence_spin_splitting_coefficient_α_eV_Å": 0, "conduction_spin_splitting_meV": 0, "conduction_spin_splitting_coefficient_α_eV_Å": 0}, "structure": {"cell": {"a": 6.209, "b": 10.594, "c": 10.605}, "sites": [["Ca", "4a", 0, 0, 0.25], ["Al", "8l", 0.0013, 0.2613, 0], ["Se", "8k", 0.25, 0.25, 0.1724], ["Se", "8l", 0.2327, 0.9215, 0]], "relaxed_in": "r²SCAN+rVV10", "starting_structure": "a calculated one from the Materials Project"}, "ground_state": {"method": "r²SCAN+rVV10", "program": "dft", "energy_above_hull_meV_per_atom": 6, "magnetic_order": "none"}, "notes_on_the_results": {"notes": ["Without the coupling, neither edge is a threefold level that lies clear of the other bands, so no split-off energy is given.", "The remaining notes are on the crystal's structure and ground state.", "The crystal lies 6 meV per atom above another structure of this formula, one from OQMD in space group Fddd."]}, "run_times": {"this_property": ["r²SCAN single point, 2 runs (14 atoms): 10 s (32 k-points) and 17 s (108 k-points) on 4 vCPUs (AMD EPYC).", "r²SCAN single point with band energies (14 atoms, 32 k-points, bands at 55 k-points): 11 s on 16 vCPUs (AMD EPYC).", "r²SCAN single point with band energies (14 atoms, 32 k-points, bands at 26 k-points): 19 s on 4 vCPUs (AMD EPYC).", "r²SCAN+SOC single point with band energies (14 atoms, 32 k-points, with a search for the band edges over many further k-points): 21 s on 16 vCPUs (AMD EPYC).", "Together these used 12 vCPU-minutes."]}}